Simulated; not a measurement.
{"series": "Cu(dmap)2* → Cu(dmap)* + dmap* (dmap is 1-dimethylamino-2-propoxide, C5H12NO) on θ-CuAl₂(001)", "what_changes": "the layer that covers the face", "about": "These values are gathered from the members' own records, and the series may have further members that aren't given here. A pair of members is compared in the methods that have both. The methods disagree on it if two put it in opposite orders, each by more than any stated margin, and it's otherwise too close to tell if one is within that margin. Signs are counted likewise. A percentage is null where the mean size is within the margin. Agreement between methods doesn't show that they're right.", "quantities": [{"quantity": "the top above the free molecule, in eV", "methods_and_checks": ["Plane-wave PAW DFT. rev-vdW-DF2 made the structures and vibrations, from starts that learned potentials proposed, and r²SCAN+rVV10, optB88-vdW and RPBE are single points on those structures. optB88-vdW is close kin to rev-vdW-DF2, so their agreement shows little. RPBE has no dispersion, so it binds large fragments too weakly, to the slab and to each other. A star marks what is adsorbed. Energies are electronic, with no zero-point energy unless they say so. PET-MAD ran with D3 dispersion. A covered cell keeps its whole layer, and no barrier to getting through that is counted. Against 15 barriers of small molecules on Ru, Rh, Ir and NiAl, derived from measurements (three are those of functionals that match molecular beams, one of them RPBE), the mean absolute error was 0.41 eV (46% of the mean size) in rev-vdW-DF2, 0.50 (55%) in r²SCAN+rVV10, 0.35 (39%) in optB88-vdW and 0.16 (18%) in RPBE. On average rev-vdW-DF2 put the 7 from the gas 0.56 eV (77%) too low, the 5 splittings on the surface 0.29 eV (31%) too low and the 3 recombinations 0.28 eV (22%) too high. In rev-vdW-DF2, 29 differences between them of over 0.2 eV (0.87 on average) were 58% off, and 86% had the right sign. So rev-vdW-DF2 missed our pass mark (0.2 eV and 25%, with differences under 50% off and 85% right in sign). RPBE met it. Trends between faces are barely tested. No measured case had a halogen, a precursor or a large ligand, or was on Mo or a silicide. That check is of clean faces. Among spectators only two values were checked, water's binding among O on Ru and CO's barrier to burning among O on Rh (with 0.44 of a layer, against the measured 0.5), and the mean absolute error was 0.18 eV (20% of the mean size) in rev-vdW-DF2, 0.33 (37%) in r²SCAN+rVV10, 0.18 (21%) in optB88-vdW and 0.27 (30%) in RPBE. These are too few for a pass."], "members": [{"member": "none", "note": "The Cu–O distance is already 2.28 Å in the minimum before this saddle, which is past what counts as a bond. ", "rev-vdW-DF2": -4.66, "r²SCAN+rVV10": -4.82, "optB88-vdW": -4.87, "RPBE": -2.59}, {"member": "dmap*, 2 in the cell, or 1.1 a nm² (dmap is 1-dimethylamino-2-propoxide, C5H12NO)", "note": "Its own record lists doubts.", "rev-vdW-DF2": -4.09, "r²SCAN+rVV10": -4.05, "optB88-vdW": -4.47, "RPBE": -1.56}, {"member": "dmap*, 3 in the cell, or 1.6 a nm² (dmap is 1-dimethylamino-2-propoxide, C5H12NO)", "note": "On the lowest proposed path DFT found no saddle, and its start relaxed straight to the products. Its own record lists doubts. ", "rev-vdW-DF2": -2.68, "r²SCAN+rVV10": -2.36, "optB88-vdW": -3.2, "RPBE": 0.72}, {"member": "C2H5*, 5 in the cell, or 2.7 a nm²", "note": "Its own record lists doubts.", "rev-vdW-DF2": -4.71, "r²SCAN+rVV10": -5.08, "optB88-vdW": -5.08, "RPBE": -1.55}, {"member": "CH3CH(CH2)CH3*, 5 in the cell, or 2.7 a nm² (CH3CH(CH2)CH3 is isobutyl, C4H9)", "note": "Its own record lists doubts. ", "rev-vdW-DF2": -4.02, "r²SCAN+rVV10": -4.6, "optB88-vdW": -4.53, "RPBE": 0.0}, {"member": "CH3*, 7 in the cell, or 3.8 a nm²", "note": "Its own record lists doubts. ", "rev-vdW-DF2": -4.54, "r²SCAN+rVV10": -4.87, "optB88-vdW": -4.84, "RPBE": -1.46}, {"member": "C2H5*, 10 in the cell, or 5.5 a nm²", "note": "Its own record lists doubts. ", "r²SCAN+rVV10": -0.59, "optB88-vdW": -0.76, "RPBE": 3.55}, {"member": "CH3*, 10 in the cell, or 5.5 a nm²", "note": "Its own record lists doubts. ", "rev-vdW-DF2": -3.45, "r²SCAN+rVV10": -3.56, "optB88-vdW": -3.79, "RPBE": -0.37}, {"member": "O*, 20 in the cell, or 10.9 a nm²", "note": "Its own record lists doubts. ", "rev-vdW-DF2": -3.47, "r²SCAN+rVV10": -3.34, "optB88-vdW": -4.05, "RPBE": -0.95}, {"member": "Al*, 29 in the cell, or 15.9 a nm²", "note": "Its own record lists doubts.", "rev-vdW-DF2": -4.28, "r²SCAN+rVV10": -4.41, "optB88-vdW": -4.49, "RPBE": -2.33}, {"member": "H*, 30 in the cell, or 16.4 a nm²", "note": "The Cu–O distance is already 2.28 Å in the minimum before this saddle, as such a bond is stretched in the reactant too. Its own record lists doubts. ", "r²SCAN+rVV10": -4.23, "optB88-vdW": -3.89, "RPBE": -0.82}, {"member": "Cu*, 40 in the cell, or 21.9 a nm²", "note": "The Cu–O distance is already 2.38 Å in the minimum before this saddle, as such a bond is stretched in the reactant too. Its own record lists doubts. ", "rev-vdW-DF2": -3.9, "r²SCAN+rVV10": -4.55, "optB88-vdW": -4.05, "RPBE": -1.57}]}]}